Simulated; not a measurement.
{"formula": "Nb3Ge", "space_group": "Pm-3n", "property": "sound speeds, the Debye temperature, and rough estimates of the thermal conductivity", "method": {"name": "Christoffel's equation for sound, starting from the crystal as relaxed in r²SCAN+D4", "program": "dft", "run_in": "r²SCAN+D4", "by_quantity": ["Debye temperature, longitudinal speed of sound, transverse speed of sound: r²SCAN+D4, from the elastic constants"], "in_general": "The elastic constants, from strained cells in the ground state's own method, give the speeds and the Debye temperature. Cahill's model gives the conductivity of a glass, and Slack's formula a rough one for the crystal, with no scattering calculated and the anharmonicity guessed from Poisson's ratio. In our test on 51 measured crystals, with r²SCAN's elastic constants, Slack's was typically off by a factor of 2.6, either way. The ground state's own program gives the stresses. Our own scripts fit the elastic constants to them, and apply the published formulas."}, "caution": "Some of these results are doubtful; see the notes after them.", "structure": {"cell": {"a": 5.137}, "sites": [["Nb", "6c", 0.25, 0, 0.5], ["Ge", "2a", 0, 0, 0]], "relaxed_in": "r²SCAN+D4", "starting_structure": "a calculated one from the Materials Project"}, "values": {"longitudinal_sound_speed_of_a_polycrystal_in_km/s": 5.61, "shear_sound_speed_of_a_polycrystal_in_km/s": 2.73, "Debye_mean_of_the_sound_speeds_in_km/s": 3.07, "highest_sound_speed_in_any_direction_in_km/s": 5.67, "lowest_sound_speed_in_any_direction_in_km/s": 2.67, "acoustic_impedance_of_a_polycrystal_in_MRayl": 48.3, "Debye_temperature_from_the_elastic_constants_in_K": 355, "least_lattice_thermal_conductivity_at_300_K_by_Cahill's_model_in_W/(m_K)": 0.83, "lattice_thermal_conductivity_at_300_K_by_Slack's_formula_in_W/(m_K)": null}, "notes_on_the_results": {"notes": ["Sound, from the elastic constants by the DFT code's r²SCAN+D4: in a polycrystal 5.61 km/s lengthwise and 2.73 in shear, from a bulk modulus of 185 GPa, a shear modulus of 64.1 GPa and a density of 8.61 g/cm³. Its acoustic impedance is 48.3 MRayl.", "The three waves' speeds in km/s are 5.67, 2.67 and 2.67 along a. Over all directions they range from 2.67 to 5.67.", "Debye temperature: 355 K, from a mean speed of 3.07 km/s, which is over the single crystal's directions and weights the slowest waves most.", "Cahill's model gives 0.83 W/(m K) at 300 K for the conductivity that its lattice would have as a glass, which is roughly the least that it could have.", "In r²SCAN+D4 it is a metal, whose electrons carry and scatter heat, so Slack's estimate is left out.", "The constants are rough, as a strained cell's electrons converged only loosely.", "A scan of these strained cells with the program dftd4 found no sharp step in D4."], "on_the_method": {"caveats": ["The constants are rough, as a strained cell's electrons converged only loosely."]}}, "run_times": {"this_calculation": ["r²SCAN+D4 relaxation in a fixed cell for the elastic constants, with its SCF unconverged, 2 runs (8 atoms, 13×13×13 k-mesh, spin-polarised, 2 steps): 5.0 to 17 min each on 16 vCPUs.", "r²SCAN+D4 relaxation in a fixed cell for the elastic constants, 4 runs (8 atoms, 13×13×13 k-mesh, spin-polarised): from 16 s (1 step) to 13 min (10 steps) on 16 vCPUs, summing to 23 min.", "dftd4, D4 dispersion coefficients under strain (8 atoms): 2 s on 4 vCPUs (Intel Xeon).", "Together these used 12 vCPU-hours."]}}